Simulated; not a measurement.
{"property": "hyperfine couplings of a paramagnetic defect, as ESR and ENDOR would see them", "host": "hexagonal La₂O₃", "formula": "La2O3", "defect": "C on a site of La", "symbol": "C_La", "charge": 3, "spin_S": "1", "method": "Every coupling is calculated by DFT, and not measured, in the plane-wave PAW program VASP 6.6.1 (a patched build), with the tensors as in Szász, Hornos, Marsman and Gali (Phys. Rev. B 88, 075202). Each is under its method's name: the screened hybrid HSE06; DD-PBE0, an unscreened hybrid with a share of 1/ε∞ = 0.225 of exact exchange (with ε∞ from r²SCAN in our DFT code); the meta-GGA r²SCAN; or the GGA PBEsol. With less exact exchange a trapped carrier tends to spread further. The cell has 120 sites, on r²SCAN's lattice from our DFT code, with the Γ point alone, a cutoff of 400 eV and the PAW files C, La_GW and O. The starting structure and the spin came from an earlier search over sites, shapes and spins, in r²SCAN and HSE06 in our DFT code. HSE06 relaxed it at that spin, aiming at forces under 0.05 eV/Å. Each method was then made self-consistent at that one structure and spin, from HSE06's orbitals. The contact term includes VASP's perturbative term for the core's polarisation at C and O, which VASP finds with a GGA's potential in every method. It leaves out the frozen core's polarisation at La. No quadrupole coupling is given for La, as the field gradient there depends too much on the PAW file or on spin–orbit coupling. No zero-field splitting is given, since this method can't give one for spins on heavier atoms or on separate anions. The calculation is scalar-relativistic, with no spin–orbit coupling, and so has no g shift and no orbital term. It has no vibrations either. Nuclear spins, moments and abundances are from EasySpin's table, after Stone (IAEA INDC(NDS)-0658 and 0650).", "lab_check": "For nuclei other than transition-metal guests' own, the method passed its check against 73 measured couplings of 45 centres: HSE06's median error in a coupling's size was 7%, with 65 within 30%. DD-PBE0's was 7%, r²SCAN's 10% and PBEsol's 19%. HSE06's median error in 16 measured quadrupole couplings' sizes was 8%, and 58 of 71 centres had the point group of their source's model. Signs weren't checked, and many of the measured values were read from abstracts or from others' tables. Another 8 measured centres have no finished calculation.", "known_error": "In tests in HSE06 on a few centres, the largest coupling of the atom with the most spin changed by up to 7% in a cell twice as large (5 centres, in SiC, AlN, Si₃N₄ and HfO₂), by up to 3% with a higher cutoff and finer grids (9 centres), and by under 1% when relaxed further (10). In the first two of those tests, weaker couplings changed by up to 11% and 6%. All of those were at the Γ point. For five more centres in smaller cells of InGaZnO₄, In₂O₃ and ZnO, three of them at a mean-value point, the higher cutoff and finer grids changed none by over 4%. In narrower gaps the spin reaches further, and the errors are larger: for Se⁺ in Si, in PBEsol, 512 sites on a mesh changed the nearest Si's coupling by about 20%, and a weaker one by over a factor of two. Each PAW file was tested on a few small radicals or free ions, against all-electron X2C in PySCF in the same functional, with the coupling's operator by our own code. Each isotope below has VASP's error in a for the worst test with s-like spin, and for the worst with pure p or d spin, whose a comes from polarisation alone, where there was such a test. Those errors are percentages of the all-electron HSE06 value, and a positive one lies on the side away from zero. With p or d spin, much of r²SCAN's and PBEsol's difference from HSE06 in a is this error in the core's treatment, so b and the atoms' spins compare the functionals more fairly. The field gradients weren't tested in that way. Quadrupole couplings of B, Zn, Ga, Ge and In may be somewhat off. Searching 61 defects again, with three times the random moves, found a lower state at 7 of their 183 stable charges (4%).", "definitions": "Couplings are for H = S·A·I, with the state's whole spin S, and include the sign of the isotope's magnetic moment. The isotropic part a is the contact term. The axial part b is half of the dipolar principal value of largest size, so an axial tensor has a + 2b along its axis and a − b across it. At g = 2, 28.0 MHz splits a line by 1 mT. Vzz is the electric field gradient's principal value of largest size, and η is |Vxx − Vyy|/|Vzz|. In the methods other than HSE06, b and Vzz are from the principal values whose axes lie nearest to HSE06's. An atom's spin is the net spin, in electrons, of all the space that is nearer to it than to any other atom, so a vacancy's is shared among its neighbours. The parts by angular momentum are those within its PAW sphere, which misses much of a diffuse orbital and can take in some of a neighbour's. Places are in Å from the defect's middle. They and the axes are in the Cartesian frame of the primitive cell below. A small v is a vacancy.", "notes": ["The search met a lower state, at this charge or another, in which the host had rearranged further or another defect had formed. That state wasn't taken as a start.", "Its relaxation ended with a force of 0.15 eV/Å."], "structure_in_HSE06": {"in_words": "One C lies between the sites, with 3 O at 1.28 to 1.31 Å and 2 La at 3.10 to 3.21 Å. A 7-fold site of La is empty, 1.21 Å from the C. Of the host's other atoms, these have drawn apart: O–La from 2.37 to 3.18 Å.", "atoms_as_element_x_y_z_spin": ["C 0.30 -0.19 -0.49 0.00", "O 1.11 0.58 0.13 0.05", "O -0.01 -1.37 -0.09 0.01", "O -0.16 0.19 -1.65 0.00", "O -2.41 1.45 -0.23 0.02", "O -0.31 2.59 2.06 0.91", "O 1.83 -1.10 2.16 0.89", "O -2.55 -1.14 2.14 0.00", "La -0.31 -2.13 -2.82 0.00", "La 1.75 1.39 -2.88 0.00", "La 1.73 -3.27 0.50 0.00", "O 3.55 0.27 -1.86 0.00", "O 1.59 -3.21 -1.90 0.00", "La 3.72 0.16 0.51 0.00", "O -0.32 0.18 4.12 0.00", "La -2.30 1.36 -2.56 0.00", "La -2.32 1.24 3.45 0.00", "La -0.43 -2.08 3.48 0.00", "La 1.66 1.30 3.53 -0.01"]}, "spin_on_all_atoms_by_element": {"HSE06": {"C": 0.0, "La": 0.0, "O": 2.01}, "DD-PBE0": {"C": 0.0, "La": 0.0, "O": 2.0}, "r²SCAN": {"C": 0.0, "La": -0.01, "O": 2.01}, "PBEsol": {"C": 0.0, "La": -0.01, "O": 2.01}}, "isotopes": {"¹³C": {"I": "1/2", "γ/2π_MHz/T": 10.708, "natural_abundance_percent": 1.07, "tests_on_radicals": {"with s-like spin": {"all_electron_a_in_HSE06_MHz": 288, "VASP's_error_percent": {"HSE06": 1, "r²SCAN": 9, "PBEsol": 5}}, "with pure p spin": {"all_electron_a_in_HSE06_MHz": 83.2, "VASP's_error_percent": {"HSE06": 5, "r²SCAN": 40, "PBEsol": 19}}, "VASP's_error_in_b_in_HSE06_percent": 3}}, "¹⁷O": {"I": "5/2", "γ/2π_MHz/T": -5.774, "Q_barn": -0.0256, "natural_abundance_percent": 0.038, "tests_on_radicals": {"with s-like spin": {"all_electron_a_in_HSE06_MHz": -275, "VASP's_error_percent": {"HSE06": 3, "r²SCAN": 15, "PBEsol": 6}}, "with pure p spin": {"all_electron_a_in_HSE06_MHz": -58.8, "VASP's_error_percent": {"HSE06": 5, "r²SCAN": 69, "PBEsol": 19}}, "VASP's_error_in_b_in_HSE06_percent": 2}}, "¹³⁹La": {"I": "7/2", "γ/2π_MHz/T": 6.061, "Q_barn": 0.2, "natural_abundance_percent": 99.91, "tests_on_radicals": {"with pure d spin": "none", "with s-like spin": {"all_electron_a_in_HSE06_MHz": 2920, "VASP's_error_percent": {"HSE06": -8, "r²SCAN": -11, "PBEsol": -17}}, "VASP's_error_in_b_in_HSE06_percent": -2}}}, "about_the_shells": "No symmetry was imposed on the runs. The approximate point group has those of the crystal's operations that keep the nearby atoms within 0.07 Å (0.2 Å in a flexible network, if its bonds match), and the main spins and their couplings within 15%, in HSE06 or on a mesh if one was run. Spins and tensors are averaged over it, since the supercell and its k-point often have less symmetry than the defect. Where they split like nuclei by more than that, the group found is too low. A shell is the nuclei of one element that lie about as far from the defect's middle and whose principal values match within about 5% of the largest, by symmetry or by chance. Its values are their mean, and its place, neighbours and axis are those of one of them. Only the defect's own atoms, those with the most spin and the most strongly coupled are given, and none that lies nearly as close to the defect's image in the next cell. The values are for one frozen structure, whose spin can be gathered on fewer atoms than ESR finds. A real centre that hops or tunnels between like distortions shows their average, and one on another of the host's sites may differ.", "approximate_point_group": "C1", "shells": [{"nucleus": "¹³C", "count": 1, "role": "the defect's own", "place_Å": "0.30 -0.19 -0.49", "from_the_nearest_atom_with_the_most_spin_Å": 3.82, "neighbours": "3 O at 1.28 to 1.31 Å and 2 La at 3.10 to 3.21 Å", "spin_on_each_atom": {"HSE06": -0.002, "DD-PBE0": -0.002, "r²SCAN": -0.003, "PBEsol": -0.001}, "spin_in_its_sphere_in_HSE06": {"p": -0.002}, "isotropic_a_MHz": {"HSE06": -1.73, "DD-PBE0": -1.76, "r²SCAN": -2.72, "PBEsol": -2.36}, "core's_part_of_a_in_HSE06_MHz": 0.17, "axial_b_MHz": {"HSE06": 0.33, "DD-PBE0": 0.34, "r²SCAN": 0.38, "PBEsol": 0.41}, "principal_values_in_HSE06_MHz": [-2.31, -1.81, -1.06], "axis_of_b_in_HSE06": "0.50 0.18 0.85"}, {"nucleus": "¹⁷O", "count": 1, "place_Å": "1.83 -1.10 2.16", "from_the_nearest_atom_with_the_most_spin_Å": 4.26, "neighbours": "5 La at 2.58 to 2.81 Å and 3 O at 2.73 to 2.92 Å", "spin_on_each_atom": {"HSE06": 0.888, "DD-PBE0": 0.88, "r²SCAN": 0.824, "PBEsol": 0.665}, "spin_in_its_sphere_in_HSE06": {"s": 0.012, "p": 0.702}, "isotropic_a_MHz": {"HSE06": -21.8, "DD-PBE0": -21.1, "r²SCAN": -46.6, "PBEsol": -12.5}, "core's_part_of_a_in_HSE06_MHz": 55.0, "axial_b_MHz": {"HSE06": -63.8, "DD-PBE0": -63.4, "r²SCAN": -60.2, "PBEsol": -47.2}, "principal_values_in_HSE06_MHz": [-149, 42.1, 41.9], "axis_of_b_in_HSE06": "0.41 -0.49 0.77", "quadrupole_coupling_eQVzz/h_MHz": {"HSE06": -15.6, "DD-PBE0": -15.5, "r²SCAN": -14.3, "PBEsol": -10.8}, "η_in_HSE06": 0.0}, {"nucleus": "¹⁷O", "count": 1, "role": "the one with the most spin in HSE06", "place_Å": "-0.31 2.59 2.06", "neighbours": "5 La at 2.70 to 2.79 Å and 2 O at 2.94 to 2.99 Å", "spin_on_each_atom": {"HSE06": 0.913, "DD-PBE0": 0.905, "r²SCAN": 0.827, "PBEsol": 0.603}, "spin_in_its_sphere_in_HSE06": {"s": 0.012, "p": 0.705}, "isotropic_a_MHz": {"HSE06": -19.3, "DD-PBE0": -18.7, "r²SCAN": -43.5, "PBEsol": -9.38}, "core's_part_of_a_in_HSE06_MHz": 55.0, "axial_b_MHz": {"HSE06": -64.0, "DD-PBE0": -63.6, "r²SCAN": -58.9, "PBEsol": -41.5}, "principal_values_in_HSE06_MHz": [-147, 44.8, 44.5], "axis_of_b_in_HSE06": "-0.04 0.64 0.76", "quadrupole_coupling_eQVzz/h_MHz": {"HSE06": -16.2, "DD-PBE0": -16.1, "r²SCAN": -14.7, "PBEsol": -9.84}, "η_in_HSE06": 0.02}, {"nucleus": "¹³⁹La", "count": 1, "place_Å": "3.74 -2.11 3.56", "from_the_nearest_atom_with_the_most_spin_Å": 6.38, "neighbours": "7 O at 2.29 to 2.71 Å", "spin_on_each_atom": {"HSE06": 0.016, "DD-PBE0": 0.016, "r²SCAN": 0.016, "PBEsol": 0.016}, "spin_in_its_sphere_in_HSE06": {"s": 0.002, "p": 0.013, "d": -0.002, "f": 0.004}, "isotropic_a_MHz": {"HSE06": 5.64, "DD-PBE0": 3.89, "r²SCAN": 8.76, "PBEsol": -11.3}, "axial_b_MHz": {"HSE06": 17.4, "DD-PBE0": 17.6, "r²SCAN": 19.0, "PBEsol": 17.5}, "principal_values_in_HSE06_MHz": [40.5, -11.8, -11.7], "axis_of_b_in_HSE06": "0.75 -0.42 0.51"}, {"nucleus": "¹³⁹La", "count": 1, "place_Å": "-0.30 4.86 3.52", "from_the_nearest_atom_with_the_most_spin_Å": 2.7, "neighbours": "7 O at 2.32 to 2.70 Å", "spin_on_each_atom": {"HSE06": 0.012, "DD-PBE0": 0.012, "r²SCAN": 0.011, "PBEsol": 0.01}, "spin_in_its_sphere_in_HSE06": {"s": 0.001, "p": 0.01, "d": -0.002, "f": 0.002}, "isotropic_a_MHz": {"HSE06": -3.67, "DD-PBE0": -5.44, "r²SCAN": -2.52, "PBEsol": -13.4}, "axial_b_MHz": {"HSE06": 13.5, "DD-PBE0": 13.7, "r²SCAN": 14.8, "PBEsol": 12.7}, "principal_values_in_HSE06_MHz": [23.4, -17.2, -17.2], "axis_of_b_in_HSE06": "0.02 0.84 0.54"}, {"nucleus": "¹⁷O", "count": 1, "place_Å": "1.11 0.58 0.13", "from_the_nearest_atom_with_the_most_spin_Å": 3.13, "neighbours": "1 C at 1.28 Å and 3 La at 2.67 to 3.18 Å", "spin_on_each_atom": {"HSE06": 0.047, "DD-PBE0": 0.05, "r²SCAN": 0.065, "PBEsol": 0.094}, "spin_in_its_sphere_in_HSE06": {"s": 0.002, "p": 0.043}, "isotropic_a_MHz": {"HSE06": -7.91, "DD-PBE0": -7.85, "r²SCAN": -9.57, "PBEsol": -6.38}, "core's_part_of_a_in_HSE06_MHz": 3.62, "axial_b_MHz": {"HSE06": -3.39, "DD-PBE0": -3.58, "r²SCAN": -4.67, "PBEsol": -6.78}, "principal_values_in_HSE06_MHz": [-14.7, -5.89, -3.14], "axis_of_b_in_HSE06": "0.25 -0.53 0.81", "quadrupole_coupling_eQVzz/h_MHz": {"HSE06": 6.97, "DD-PBE0": 6.89, "r²SCAN": 6.59, "PBEsol": 5.67}, "η_in_HSE06": 1.0}, {"nucleus": "¹³⁹La", "count": 1, "place_Å": "1.66 1.30 3.53", "from_the_nearest_atom_with_the_most_spin_Å": 2.77, "neighbours": "7 O at 2.35 to 2.77 Å", "spin_on_each_atom": {"HSE06": -0.008, "DD-PBE0": -0.008, "r²SCAN": -0.009, "PBEsol": -0.009}, "spin_in_its_sphere_in_HSE06": {"p": -0.001, "d": -0.004, "f": -0.001}, "isotropic_a_MHz": {"HSE06": -10.4, "DD-PBE0": -9.99, "r²SCAN": -11.3, "PBEsol": -8.2}, "axial_b_MHz": {"HSE06": 0.8, "DD-PBE0": 0.79, "r²SCAN": 0.84, "PBEsol": 0.53}, "principal_values_in_HSE06_MHz": [-11.7, -10.6, -8.77], "axis_of_b_in_HSE06": "-0.58 -0.23 0.78"}, {"nucleus": "¹⁷O", "count": 1, "place_Å": "1.66 -3.15 4.12", "from_the_nearest_atom_with_the_most_spin_Å": 6.4, "neighbours": "4 La at 2.34 to 2.43 Å", "spin_on_each_atom": {"HSE06": 0.031, "DD-PBE0": 0.033, "r²SCAN": 0.045, "PBEsol": 0.075}, "spin_in_its_sphere_in_HSE06": {"s": 0.001, "p": 0.029}, "isotropic_a_MHz": {"HSE06": -2.38, "DD-PBE0": -2.32, "r²SCAN": -3.68, "PBEsol": -2.31}, "core's_part_of_a_in_HSE06_MHz": 2.36, "axial_b_MHz": {"HSE06": -2.87, "DD-PBE0": -3.04, "r²SCAN": -3.88, "PBEsol": -5.84}, "principal_values_in_HSE06_MHz": [-8.12, 0.51, 0.47], "axis_of_b_in_HSE06": "0.15 -0.67 0.73", "quadrupole_coupling_eQVzz/h_MHz": {"HSE06": -0.68, "DD-PBE0": -0.72, "r²SCAN": -0.89, "PBEsol": -1.43}, "η_in_HSE06": 0.13}], "agreement_between_methods": {"about": "Each is against HSE06. The overlap is 1 − Σ|s − s′|/Σ(|s| + |s′|) over all atoms, and is 1 where their spins are the same. The counts and the mean are over the shells above that have a principal value of 5 MHz or more in HSE06, and the mean is of the changes' sizes, in the principal value whose axis lies nearest to that of HSE06's largest. DD-PBE0 has nearly HSE06's share of exact exchange in this host, so their agreement is little test.", "DD-PBE0": {"overlap_of_the_atoms'_spins": 0.99, "shells_with_the_same_sign_of_a": "7 of 7", "same_strongest_shell": true, "mean_change_in_the_largest_principal_value_percent": 3}, "r²SCAN": {"overlap_of_the_atoms'_spins": 0.92, "shells_with_the_same_sign_of_a": "7 of 7", "same_strongest_shell": true, "mean_change_in_the_largest_principal_value_percent": 19}, "PBEsol": {"overlap_of_the_atoms'_spins": 0.74, "shells_with_the_same_sign_of_a": "6 of 7", "same_strongest_shell": true, "mean_change_in_the_largest_principal_value_percent": 42}}, "host_crystal": {"space_group": "P-3m1", "primitive_cell_Å": ["3.9352 0.0000 0.0000", "-1.9676 3.4080 0.0000", "0.0000 0.0000 6.1270"], "supercell_matrix": [[2, 4, 0], [2, -2, 0], [-1, -2, -2]], "nearest_image_Å": 13.6}, "run_times": ["a rough start in PBEsol or PBEsol+U, an HSE06 relaxation, and the couplings in HSE06 and then in the three other methods, in VASP (120 atoms): 24,621 s on 16 vCPUs (AMD EPYC)."]}